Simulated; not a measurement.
{"material": "Pnnm Pd₂B(101) on I4/mmm ZrH₂(101)", "family": "joints between two conductors", "design": {"substrate": "ZrH2", "film": "Pd2B", "fit": 1}, "method": "One abrupt interface between two stoichiometric slabs in vacuum, at 0 K, with the film strained to the substrate. Each crystal was relaxed beforehand in r²SCAN+rVV10 in VASP. The learned potential PET-MAD ranked its faces and endings, and with D3 chose the arrangement, and but for a ferromagnet set the film's thinning and inner displacements and each slab's far face, which DFT holds as they are. r²SCAN+rVV10 in our DFT code (PAW, 480 eV, dipole correction) relaxed up to 6 Å on each side of the interface, and the same atoms of each slab alone, for up to three pairs of endings. The values are those of the pair with the highest work of separation less what its two cuts cost in the potential.", "check_against_measurements": {"summary": "The works were compared with published values for 30 pairs. The 6 pairs of solid elements, whose values rest on estimated surface energies, were 0.27 J/m² off (root mean square), but the 24 of a metal on a carbide, nitride or boride, mostly measured as liquid drops and then raised by 28% (the median by which the solid metals' calculated surface energies exceed their liquids' measured surface tensions), were 1.3 J/m² too high on average, and their differences hardly beat predicting none (1.15 against 1.26 J/m²). The work functions of 41 faces, nearly all of elements, were 0.31 eV off, and 0.11 eV too low on average. Works between other compounds, and the distance, are unchecked. About a fifth of the library was added after this comparison: most of its magnets, ordered alloys and semimetals, every crystal of over 24 atoms, and those with Pr, Nd or a noble gas.", "properties": {"work of separation": {"bar": "missed, with an error in a change of 1.18 J/m², against a bar of 0.45 and 1.44 for predicting no change", "least_change_taken_as_resolved": "1.45 J/m²"}, "contact potential": {"bar": "missed, with an error in a change of 0.41 eV, against a bar of 0.30 and 0.82 for predicting no change", "least_change_taken_as_resolved": "0.45 eV"}}}, "warnings": ["Nothing tests whether the two crystals would react, or whether this interface could be grown. Other faces, endings or oxygen contents can give very different values."], "substrate": {"formula": "ZrH2", "space_group": "I4/mmm", "lattice_lengths_A": [3.508, 3.508, 4.443], "face": "(101)", "cells_in_the_ending": 1, "outer_planes_before_relaxing": "H, Zr at 0.7 Å, H at 1.4 Å, H at 2.8 Å", "bare_work_function_eV": 3.81}, "film": {"formula": "Pd2B", "space_group": "Pnnm", "lattice_lengths_A": [4.702, 5.133, 3.137], "face": "(101)", "cells_in_the_ending": 1, "outer_planes_before_relaxing": "Pd₂, B₂ at 0.7 Å, Pd₂ at 1.3 Å, Pd₂ at 2.6 Å", "bare_work_function_eV": 5.21}, "fit": "2 cells of Pd₂B(101) on 6 of ZrH₂(101), with [10-1] along [10-1], in 59.6 Å² and 132 atoms; the film is strained by +2.5% and +0.2% in the plane and −1.6% along its normal", "values": {"work_of_separation_J_per_m2": 2.69, "shortest_distance_across_A": 2.06, "contact_potential_eV": 1.4}, "standard_errors": {}, "definitions": {"work_of_separation_J_per_m2": "The energy to part the interface into two relaxed slabs, with the film still strained.", "shortest_distance_across_A": "The shortest distance between an atom of the substrate and one of the film.", "contact_potential_eV": "The film's work function less the substrate's, on the bare faces that join."}, "search": ["the learned potential PET-MAD, with D3's dispersion, relaxed 32 placings, and has a work of separation of 2.69 J/m² for this one", "ZrH₂ ends, before relaxing and in one cell of its face, in H, Zr at 0.7 Å, H at 1.4 Å, H at 2.8 Å", "Pd₂B ends, before relaxing and in one cell of its face, in Pd₂, B₂ at 0.7 Å, Pd₂ at 1.3 Å, Pd₂ at 2.6 Å"], "other_endings": [], "bonding": "shortest distance across 2.06 Å (Pd–H, the film's atom first); contacts within 1.17 times their covalent radii and 0.7 Å of both atoms' shortest: B–Zr 13.4 per nm² at 2.55–2.73 Å, Pd–Zr 10.1 per nm² at 2.74–3.01 Å", "structure": {"cell_A": [[-4.812, 2.982, 0.0], [-5.543, -8.946, 0.0], [0.0, 0.0, 35.84]], "symbols": "H Zr H H Zr H H Zr H H Zr H H Zr H H Zr H H Zr H H Zr H H Zr H H Zr H H Zr H H Zr H H Zr H H Zr H H Zr H H Zr H H Zr H H Zr H H Zr H H Zr H H Zr H H Zr H H Zr H H Zr H Pd Pd B B Pd Pd Pd Pd B B Pd Pd Pd Pd B B Pd Pd Pd Pd B B Pd Pd Pd Pd B B Pd Pd Pd Pd B B Pd Pd Pd Pd B B Pd Pd Pd Pd B B Pd Pd Pd Pd B B Pd Pd Pd Pd B B Pd Pd", "substrate_atoms": 72, "positions_from_the_learned_potential_A": [[-6.1, -4.48, 6.73], [-7.73, -3.47, 7.59], [-4.6, -5.41, 8.25], [-7.95, -3.33, 9.62], [-4.82, -5.27, 10.38], [-6.48, -4.24, 11.06], [-4.97, -5.16, 12.45], [-6.66, -4.15, 13.13], [-8.29, -3.11, 13.91], [-6.75, -4.09, 15.23], [-6.91, -6.01, 16.07], [-5.23, -5.0, 16.42], [-7.58, -1.49, 6.73], [-4.4, -3.47, 7.59], [-6.08, -2.43, 8.25], [-4.62, -3.33, 9.62], [-6.3, -2.29, 10.38], [-3.15, -4.24, 11.06], [-6.44, -2.19, 12.45], [-3.27, -4.15, 13.12], [-4.93, -3.13, 13.77], [-3.32, -4.13, 15.19], [-8.39, -3.04, 16.04], [-6.63, -2.13, 16.23], [-4.25, -1.49, 6.73], [-5.88, -0.49, 7.59], [-2.75, -2.43, 8.25], [-6.11, -0.35, 9.62], [-2.97, -2.29, 10.38], [-4.63, -1.26, 11.06], [-3.12, -2.2, 12.45], [-4.76, -1.14, 13.11], [-6.39, -0.15, 13.93], [-4.73, -1.13, 15.17], [-4.96, -3.08, 15.82], [-3.17, -2.21, 16.09], [-5.73, 1.49, 6.73], [-2.55, -0.49, 7.59], [-4.23, 0.55, 8.25], [-2.78, -0.35, 9.62], [-4.45, 0.69, 10.38], [-1.3, -1.26, 11.06], [-4.59, 0.79, 12.45], [-1.46, -1.19, 13.11], [-3.07, -0.17, 13.93], [-1.43, -1.2, 15.17], [-6.25, -0.16, 16.19], [-4.59, 0.87, 16.13], [-7.94, -7.46, 6.73], [-4.03, 2.5, 7.59], [-0.9, 0.55, 8.25], [-4.26, 2.63, 9.62], [-1.12, 0.69, 10.38], [-2.78, 1.72, 11.06], [-1.26, 0.78, 12.45], [-2.91, 1.8, 13.13], [-10.11, -6.12, 13.78], [-8.47, -7.11, 15.2], [-2.99, -0.27, 16.17], [-6.93, -8.0, 16.26], [-9.43, -4.48, 6.73], [-6.25, -6.45, 7.59], [-7.93, -5.41, 8.25], [-6.47, -6.31, 9.62], [-8.15, -5.27, 10.38], [-5.0, -7.22, 11.06], [-8.31, -5.18, 12.45], [-5.16, -7.1, 13.13], [-6.81, -6.1, 13.92], [-5.24, -7.02, 15.24], [-10.15, -6.09, 15.82], [-8.55, -4.99, 16.44], [-2.18, -2.4, 29.11], [-4.02, -0.0, 29.11], [-2.02, -0.32, 28.78], [-5.81, -1.07, 28.78], [-4.75, -2.73, 28.14], [-7.64, -2.02, 28.14], [-5.5, -0.36, 26.76], [-2.51, -0.92, 26.76], [-5.33, 1.73, 26.2], [-4.31, -1.99, 26.21], [-3.2, -3.65, 25.54], [-6.12, -2.99, 25.55], [-3.97, -1.26, 24.26], [-5.82, 1.09, 24.26], [-3.84, 0.81, 23.62], [-2.82, -2.92, 23.62], [-6.49, -1.59, 22.98], [-4.63, -3.94, 22.99], [-2.41, -2.18, 21.7], [-4.32, 0.12, 21.7], [-2.34, -0.11, 21.03], [-6.14, -0.87, 21.02], [-4.92, -2.47, 20.52], [-3.15, -4.9, 20.56], [-5.66, -0.05, 19.11], [-2.86, -0.91, 19.11], [-1.1, -1.16, 18.01], [-4.64, -1.52, 18.01], [-3.49, -3.45, 18.15], [-6.38, -2.79, 18.25], [-4.95, -6.87, 29.11], [-6.79, -4.47, 29.11], [-4.79, -4.79, 28.78], [-8.58, -5.54, 28.78], [-7.52, -7.2, 28.14], [-4.87, 2.45, 28.14], [-8.27, -4.83, 26.76], [-5.28, -5.39, 26.76], [-8.1, -2.75, 26.2], [-7.08, -6.46, 26.21], [-5.98, -8.13, 25.54], [-3.35, 1.48, 25.55], [-6.74, -5.73, 24.26], [-8.6, -3.38, 24.26], [-6.61, -3.66, 23.62], [-5.59, -7.39, 23.62], [-9.26, -6.06, 22.98], [-1.86, 0.53, 22.99], [-5.23, -6.62, 21.71], [-7.14, -4.33, 21.7], [-5.18, -4.51, 21.02], [-9.0, -5.31, 21.02], [-7.76, -6.96, 20.56], [-0.36, -0.48, 20.52], [-8.5, -4.57, 19.09], [-5.62, -5.3, 19.1], [-3.59, -5.49, 18.58], [-7.42, -6.29, 18.58], [-6.29, -7.99, 18.25], [-3.67, 1.66, 18.15]], "relaxed_positions_A": [[-6.1, -4.48, 6.73], [-7.73, -3.47, 7.59], [-4.6, -5.41, 8.25], [-7.95, -3.33, 9.62], [-4.82, -5.27, 10.38], [-6.48, -4.24, 11.06], [-4.98, -5.16, 12.45], [-6.67, -4.13, 13.16], [-8.3, -3.11, 13.89], [-6.76, -4.07, 15.25], [-6.96, -6.02, 16.1], [-5.27, -5.0, 16.47], [-7.58, -1.49, 6.73], [-4.4, -3.47, 7.59], [-6.08, -2.43, 8.25], [-4.62, -3.33, 9.62], [-6.3, -2.29, 10.38], [-3.15, -4.24, 11.06], [-6.45, -2.19, 12.45], [-3.3, -4.15, 13.16], [-4.95, -3.12, 13.8], [-3.3, -4.12, 15.23], [-8.43, -3.01, 16.1], [-6.65, -2.15, 16.32], [-4.25, -1.49, 6.73], [-5.88, -0.49, 7.59], [-2.75, -2.43, 8.25], [-6.11, -0.35, 9.62], [-2.97, -2.29, 10.38], [-4.63, -1.26, 11.06], [-3.12, -2.2, 12.46], [-4.79, -1.15, 13.14], [-6.42, -0.14, 13.9], [-4.75, -1.14, 15.16], [-4.96, -3.05, 15.88], [-3.16, -2.17, 16.07], [-5.73, 1.49, 6.73], [-2.55, -0.49, 7.59], [-4.23, 0.55, 8.25], [-2.78, -0.35, 9.62], [-4.45, 0.69, 10.38], [-1.3, -1.26, 11.06], [-4.59, 0.8, 12.46], [-1.47, -1.17, 13.14], [-3.1, -0.16, 13.9], [-1.46, -1.2, 15.16], [-6.28, -0.17, 16.18], [-4.64, 0.82, 16.07], [-7.94, -7.46, 6.73], [-4.03, 2.5, 7.59], [-0.9, 0.55, 8.25], [-4.26, 2.63, 9.62], [-1.12, 0.69, 10.38], [-2.78, 1.72, 11.06], [-1.27, 0.79, 12.45], [-2.93, 1.82, 13.16], [-10.13, -6.11, 13.8], [-8.5, -7.14, 15.23], [-3.01, -0.26, 16.18], [-6.94, -7.99, 16.33], [-9.43, -4.48, 6.73], [-6.25, -6.45, 7.59], [-7.93, -5.41, 8.25], [-6.47, -6.31, 9.62], [-8.15, -5.27, 10.38], [-5.0, -7.22, 11.06], [-8.32, -5.18, 12.45], [-5.18, -7.09, 13.16], [-6.82, -6.09, 13.89], [-5.27, -7.04, 15.26], [-10.19, -6.13, 15.88], [-8.58, -4.97, 16.47], [-2.19, -2.38, 29.14], [-4.03, 0.02, 29.14], [-2.03, -0.31, 28.8], [-5.82, -1.05, 28.81], [-4.76, -2.72, 28.17], [-7.65, -2.01, 28.17], [-5.51, -0.34, 26.79], [-2.52, -0.9, 26.78], [-5.34, 1.74, 26.23], [-4.32, -1.97, 26.23], [-3.22, -3.64, 25.57], [-6.14, -2.98, 25.57], [-3.98, -1.24, 24.29], [-5.84, 1.11, 24.28], [-3.85, 0.83, 23.65], [-2.83, -2.9, 23.65], [-6.5, -1.57, 23.01], [-4.64, -3.92, 23.02], [-2.43, -2.17, 21.72], [-4.33, 0.14, 21.72], [-2.35, -0.1, 21.06], [-6.15, -0.85, 21.06], [-4.94, -2.47, 20.53], [-3.16, -4.88, 20.58], [-5.66, -0.02, 19.11], [-2.88, -0.9, 19.11], [-1.15, -1.17, 17.95], [-4.65, -1.44, 17.95], [-3.52, -3.44, 18.18], [-6.36, -2.76, 18.28], [-4.96, -6.86, 29.14], [-6.8, -4.46, 29.14], [-4.8, -4.78, 28.8], [-8.59, -5.52, 28.81], [-7.53, -7.19, 28.17], [-4.88, 2.47, 28.17], [-8.28, -4.81, 26.79], [-5.29, -5.38, 26.78], [-8.11, -2.73, 26.23], [-7.09, -6.45, 26.23], [-5.99, -8.11, 25.57], [-3.36, 1.5, 25.57], [-6.75, -5.72, 24.29], [-8.61, -3.37, 24.28], [-6.62, -3.64, 23.65], [-5.6, -7.37, 23.65], [-9.27, -6.05, 23.01], [-1.87, 0.55, 23.02], [-5.24, -6.61, 21.73], [-7.15, -4.31, 21.72], [-5.18, -4.51, 21.05], [-9.0, -5.29, 21.05], [-7.77, -6.94, 20.57], [-0.37, -0.45, 20.53], [-8.5, -4.56, 19.08], [-5.62, -5.29, 19.09], [-3.58, -5.48, 18.6], [-7.42, -6.29, 18.59], [-6.29, -8.0, 18.28], [-3.68, 1.68, 18.18]], "largest_force_eV_per_A": 0.031}, "run_times": ["structure search with the learned potential PET-MAD and D3 (132 atoms): 204 s on 16 vCPUs (AMD EPYC).", "r²SCAN+rVV10 relaxation of a slab in our DFT code, 3 runs (60 to 132 atoms): 59 to 178 s each on 16 vCPUs (AMD EPYC).", "r²SCAN+rVV10 single point of a slab in our DFT code, 3 runs (60 to 132 atoms): 26 to 179 s each on 16 vCPUs (AMD EPYC)."]}